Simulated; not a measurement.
{"formula": "LaSc2Mg3", "space_group": "P4/mmm", "property": "orbital make-up of the electronic states", "method": {"name": "r²SCAN, with Löwdin's projections of the states", "program": "our DFT code", "known_error": "In our tests on 61 crystals, our DFT code and VASP agreed within 0.05 eV on a centre and 1 point on a share nine times in ten, but another choice of orbitals often changes a share by 10 to 60% of itself, and typically moves a centre by 0.1 eV, or by 0.3 for an early metal's d and 0.7 for a metal's p."}, "notes": ["Our DFT code projects the states on free atoms' orbitals, made orthogonal by Löwdin's method, and our own script averages over energy, so counts and shares are approximate.", "A shell's centre is the mean energy of the middle 80% of its filled states, over all its element's atoms, and its marks are the means around their 10% and 90% points. Its count includes its share of the bonds, so a formally empty shell has one too.", "Energies are from the Fermi level, and states are counted down to −12 eV, or −17 for La 5d and Sc 3d. A shell may have gaps between its marks, so its centre is a mean and needn't be a level. Weight in a distant band can pull a mark far out, and the centre too.", "Densities of states are of both spins, and are converged to about 5%, except beside narrow peaks and in dips. Those at the Fermi level are averaged over about 0.1 eV, so beside a steep edge they take in its tail.", "The rest of the states lies in shells that aren't named, such as most elements' outer s, or in no orbital, as between the atoms. Most metals' empty p shells aren't projected on, so their neighbours' counts and shares take in part of that weight.", "The d shells of La and Sc are wide enough to take in part of the neighbours' states, so their weight in the filled states and at the Fermi level can be too high.", "The f shell of La is empty in the free atom, so its count is mixed in from other states, and its weight in the filled states and at the Fermi level depends much on the projection."], "caution": "The crystal's structure or ground state is in some doubt; see the notes after the results.", "structure": {"cell": {"a": 3.556, "c": 12.256}, "sites": [["La", "1a", 0, 0, 0], ["Sc", "2g", 0, 0, 0.3532], ["Mg", "1d", 0.5, 0.5, 0.5], ["Mg", "2h", 0.5, 0.5, 0.198]], "relaxed_in": "r²SCAN", "starting_structure": "a calculated one from the Alexandria database"}, "values": {"filled_shells": {"La 5d": {"electrons_per_atom": 2.8, "centre_eV": -1.07, "lower_mark_eV": -2.7, "upper_mark_eV": -0.2}, "La 4f": {"electrons_per_atom": 0.1, "centre_eV": -0.62, "lower_mark_eV": -1.8, "upper_mark_eV": -0.1}, "Sc 3d": {"electrons_per_atom": 2.1, "centre_eV": -0.86, "lower_mark_eV": -2.5, "upper_mark_eV": -0.1}}, "states_at_the_fermi_level_per_eV_per_atom": 0.87, "mean_states_per_eV_per_atom_in_ranges_from_the_fermi_level": {"−1.5 to 0 eV": 0.88, "−0.3 to 0 eV": 1.18, "0 to 0.3 eV": 0.73, "0 to 1.5 eV": 1.01}, "shares_at_the_fermi_level_percent": {"Sc 3d": 43, "La 5d": 30, "La 4f": 2, "the rest": 24}, "states_at_the_fermi_level_per_eV_per_atom_of_its_element": {"La 5d": 1.58, "La 4f": 0.13, "Sc 3d": 1.13}}, "ground_state": {"method": "r²SCAN", "program": "our DFT code", "energy_above_hull_meV_per_atom": 49, "magnetic_order": "antiferromagnetic"}, "notes_on_the_results": {"notes": ["Within 1.5 eV of the Fermi level the density of states, per eV and atom and averaged over about 0.1 eV, is highest (1.40) at the upper end of that range. Within 1.5 eV of the Fermi level it is lowest (0.42) at the lower end of that range.", "The remaining notes are on the crystal's structure and ground state.", "DFT often gives a metal weak moments that the real one lacks, so this one's may not be real."]}, "run_times": {"this_property": ["Our DFT code, r²SCAN single point with density of states (12 atoms, 300 k-points, 972-point k-mesh for the density of states, spin-polarised): 38 s on 16 vCPUs (AMD EPYC)."]}}